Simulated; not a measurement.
{"formula": "C16H32CoN2O16P4", "space_group": "P-1", "property": "effective masses", "method": {"name": "r²SCAN+rVV10 without spin–orbit coupling or phonons, as the bare bands' conductivity masses, averaged over each edge's carriers at 300 K", "program": "The DFT code and BoltzTraP2 26.3.1"}, "notes": ["A carrier's mass is the harmonic mean over directions.", "The distance to the next band is the least at one k-point, among the states within 0.1 eV of the edge.", "A density-of-states mass is that of one band with both spins which would hold as many carriers.", "The moments are held in their order, which a real crystal may have lost at 300 K. Another order, even of nearly the same energy, can halve or double a heavy mass.", "Values are capped at 50 mₑ. A heavier mass is only rough, and the interpolation's noise can make it far too light.", "Coordinates of k are in the reciprocal axes of the conventional cell.", "The remaining notes are on the crystal's structure and ground state.", "Without a U, the gap in r²SCAN+rVV10 of a compound with moments on an open d shell can be several times too narrow.", "r²SCAN+rVV10 can choose the wrong magnetic order, or give one to a crystal that really has none."], "caution": "Some of these results are doubtful; see the notes after them.", "values": {"electron_mass_mₑ": "over 50", "electron_masses_by_direction_mₑ": {"at 5° from b": "over 50", "at 14° from the normal to the bc plane": "over 50", "normal to the ab plane": "over 50"}, "electron_density_of_states_mass_mₑ": 12, "effective_density_of_conduction_states_at_300_K_per_cm3": 9.9e+20, "conduction_bottom_at": "zone-boundary point k = (0.5, 0.5, 0.5)", "distance_to_the_next_conduction_band_of_its_spin_eV": 1.22, "distance_to_the_conduction_bottom_of_the_other_spin_eV": 1.4, "hole_mass_mₑ": "over 50", "hole_masses_by_direction_mₑ": {"along a": "over 50", "at 4° from the normal to the ac plane": "over 50", "normal to the ab plane": "over 50"}, "hole_density_of_states_mass_mₑ": 13, "effective_density_of_valence_states_at_300_K_per_cm3": 1.1e+21, "valence_top_at": "zone-boundary point k = (0, 0.5, 0.5)", "distance_to_the_next_valence_band_of_its_spin_eV": 0.06, "distance_to_the_valence_top_of_the_other_spin_eV": 1.04}, "structure": {"cell": {"a": 7.213, "b": 7.599, "c": 13.131, "alpha": 82.96, "beta": 75.68, "gamma": 73.53}, "sites": [["N", "2i", 0.1271, 0.7123, 0.237], ["H", "2i", -0.0044, 0.2834, 0.3486], ["H", "2i", 0.023, 0.8094, 0.2049], ["H", "2i", 0.0944, 0.5206, 0.8746], ["H", "2i", 0.1274, 0.5867, 0.2126], ["H", "2i", 0.1765, 0.9563, 0.7128], ["H", "2i", 0.24, 0.0744, 0.4405], ["H", "2i", 0.2482, 0.6638, 0.9622], ["H", "2i", 0.264, 0.7369, 0.2017], ["H", "2i", 0.2998, 0.5012, 0.5511], ["H", "2i", 0.3103, 0.1234, 0.6816], ["H", "2i", 0.351, 0.9543, 0.5918], ["H", "2i", 0.3782, 0.7861, 0.9798], ["H", "2i", 0.3617, 0.3755, 0.2941], ["H", "2i", 0.4068, -0.007, 0.199], ["H", "2i", 0.4835, 0.3651, 0.3959], ["H", "2i", 0.5088, 0.5275, 0.2882], ["Co", "1a", 0, 0, 0], ["C", "2i", 0.0286, 0.7167, 0.5666], ["C", "2i", 0.0894, 0.7155, 0.3516], ["C", "2i", 0.0826, 0.1656, 0.5941], ["C", "2i", 0.1093, 0.1668, 0.4851], ["C", "2i", 0.1954, 0.5971, 0.5104], ["C", "2i", 0.2292, 0.5937, 0.4015], ["C", "2i", 0.2373, 0.0435, 0.6482], ["C", "2i", 0.405, 0.459, 0.3415], ["P", "2i", 0.1966, 0.2087, 0.1338], ["P", "2i", 0.31, 0.2573, 0.9054], ["O", "2i", 0.0709, 0.0872, 0.1249], ["O", "2i", 0.089, 0.4043, 0.1601], ["O", "2i", 0.1585, 0.1628, 0.8973], ["O", "2i", 0.2265, 0.4715, 0.8999], ["O", "2i", 0.2456, 0.7689, 0.999], ["O", "2i", 0.3349, 0.128, 0.2114], ["O", "2i", 0.3573, 0.2124, 0.0217], ["O", "2i", 0.4918, 0.7969, 0.1694]], "relaxed_in": "r²SCAN+rVV10", "starting_structure": "a measured one from the Crystallography Open Database"}, "ground_state": {"method": "r²SCAN+rVV10", "program": "dft", "energy_above_hull_meV_per_atom": 71, "magnetic_order": "ferromagnetic", "kind_of_order_is_decided_in_this_method": false}, "notes_on_the_results": {"notes": ["The conduction band comes within 0.02 eV of its bottom at the zone-boundary point k = (0, 0.5, 0.5) too.", "Electrons, whose edge lies at the zone-boundary point k = (0.5, 0.5, 0.5): 110 mₑ at 5° from b, 540 at 14° from the normal to the bc plane and over 100000 normal to the ab plane, with a harmonic mean of 280. Their band comes within 0.02 eV of that edge at the zone-boundary point k = (0, 0.5, 0.5), where the gap counts as direct. Their density-of-states mass, that of one band with both spins which would hold as many carriers as all their valleys do, is 11.6 mₑ. At the edge's own wavevector, the next band of its spin lies 1.22 eV higher. Among the states within 0.1 eV of the edge, that vertical distance is no smaller. The other spin's edge lies about 1.40 eV higher.", "Holes, whose edge lies at the zone-boundary point k = (0, 0.5, 0.5): 130 mₑ along a, 1900 at 4° from the normal to the ac plane and over 100000 normal to the ab plane, with a harmonic mean of 380. Their density-of-states mass, that of one band with both spins which would hold as many carriers as all their valleys do, is 12.7 mₑ. At the edge's own wavevector, the next band of its spin lies 0.09 eV lower. Among the states within 0.1 eV of the edge, that vertical distance falls to about 0.06 eV. The other spin's edge lies about 1.04 eV lower.", "HSE06 puts the valence top at zone-boundary point k = (0.5, 0.5, 0.5), so the holes' masses may differ from these.", "The gap of these bands, 1.97 eV, is well under HSE06's, 4.91, but HSE06 can overstate the gaps of such compounds, so either may be the nearer.", "The remaining notes are on the crystal's structure and ground state.", "The magnetic order is undecided, since the lowest states are too close to rank with confidence. The spins lie 7.2 Å or more apart and hardly couple, so they would be paramagnetic at all but the lowest temperatures."], "on_the_method": {"known_error": "We have no test on magnets or on crystals of molecules or on bands as narrow as its electrons' and holes', whose masses depend strongly on the functional, and whose real carriers often hop as small polarons."}}, "run_times": {"this_property": ["r²SCAN+rVV10 single point with band energies, 4 runs (71 atoms, 96 k-points, spin-polarised): from 2.4 min (bands at 40 k-points) to 4.6 min (bands at 320 k-points) on 16 vCPUs, summing to 14 min.", "BoltzTraP2, band interpolation and Boltzmann transport (71 atoms, 3 bands, 50 irreducible k-points): 2 s on 4 vCPUs (AMD EPYC).", "Together these used 3.7 vCPU-hours."]}}